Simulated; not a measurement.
{"formula": "IrAl3", "space_group": "P6_3/mmc", "property": "pair of antisites", "of": {"defect": "Al and Ir on each other's sites", "charge": 0}, "method": {"name": "r²SCAN supercell, relaxed in a fixed cell", "program": "dft", "known_error": "It wasn't checked against measurement; in seven tests a larger cell changed it by up to 0.34 eV, and may change it by more where the two atoms aren't neighbours or leave their sites."}, "notes": ["Two nearby atoms of unlike elements, from among Al and Ir, were exchanged in a supercell of 64 atoms that repeats every 10.7 Å, and all atoms were relaxed in the fixed cell.", "An element's sites are numbered in the order in which the structure lists them.", "The values leave out spin–orbit coupling."], "values": {"energy_to_exchange_two_nearby_atoms_eV": 1.75}, "structure": {"cell": {"a": 4.271, "c": 7.743}, "sites": [["Ir", "2c", "1/3", "2/3", 0.25], ["Al", "2b", 0, 0, 0.25], ["Al", "4f", "1/3", "2/3", 0.5798]], "relaxed_in": "r²SCAN", "starting_structure": "a calculated one from the Materials Project"}, "ground_state": {"method": "r²SCAN", "program": "dft", "energy_above_hull_meV_per_atom": 0, "magnetic_order": "none"}, "notes_on_the_results": {"notes": ["The cheapest pair is Al2–Ir (2.55 Å), whose exchange takes 1.75 eV.", "The mean distance to the atoms that were nearest to each site goes from 2.75 to 2.76 Å with Ir on Al2's site and from 2.50 to 2.49 Å with Al on Ir's site. The distances that shorten by 0.4 Å or more, to under 3.6 Å, are 2 Al–Al from 3.87 to 3.45 Å.", "A learned potential (PET-OMat) gave DFT its first guesses, and found no other low minimum by pushing the atoms around this pair, leaving aside any in which it goes back. Also relaxed: Al2–Ir (2.80 Å), 0.46 eV higher. A further pair was relaxed only with that potential, which puts Al1–Ir (2.47 Å) higher, though it can misrank them."]}, "run_times": {"this_property": ["The learned potential PET-OMat, relaxations of a supercell with an antisite pair (64 atoms, 3 defect positions): 27 s on 16 vCPUs (Intel Xeon).", "r²SCAN relaxation in a fixed cell, 3 runs (64 atoms, 16 k-points): from 3.0 min (5 steps) to 4.4 min (6 steps) on 16 vCPUs, summing to 11 min.", "r²SCAN single point, 5 runs (64 atoms): from 57 s to 3.0 min (both of those: 16 k-points, spin-polarised) on 16 vCPUs (AMD EPYC), summing to 10 min.", "r²SCAN single point, 2 runs (8 atoms): 5 s (128 k-points) and 20 s (1,152 k-points) on 4 vCPUs (AMD EPYC).", "Together these used 5.8 vCPU-hours.", "Its runs, timed or not, include those on the perfect crystal."]}}